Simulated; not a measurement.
{"material": "Cr₃Si on diamond(110)", "family": "contacts to diamond", "design": {"semiconductor": "diamond", "face": "(110)", "contact": "Cr3Si", "termination": null}, "name": "Cr₃Si on diamond(110)", "semiconductor": "diamond", "semiconductor_face": "(110)", "contact": "Cr3Si", "contact_structure": "A15", "contact_space_group": "Pm-3n", "spin": "none, so any magnetic order is left out", "terminating_element": null, "segregated_element": null, "method": "Periodic cells of alternating semiconductor and contact, each with two interfaces and its own orientation of the contact, which takes the strain. The learned potential PET-MAD chose each cell's endings and arrangement. Our DFT code then relaxed all but the semiconductor's middle in r²SCAN (PAW, 480 eV). A barrier joins r²SCAN's Fermi level to the bulk's HSE06 band edges through the electrostatic potential in that middle, with spin–orbit coupling in the valence edge. It and the interface energy are means of the cell's two interfaces. The interface energy is against the bulk semiconductor and the strained contact, whose strain energy is the learned potential's, at the chemical potentials given, which are in the middle of any range that is left free, and against the pure element for any added atoms. That with no reservoir has each cell at the potentials that favour it least, of those that the two crystals allow. A relaxation has settled once its forces are under 0.12 eV/Å and the next step promises under 0.03 eV, or once they are under 0.35 eV/Å and two steps have gained under 0.03 eV.", "check_against_measurements": {"summary": "This method failed its comparison with measurements on such contacts. Against published hole barriers of 38 contacts on bare or terminated diamond, it was 0.62 eV off (root mean square), and 0.31 eV too high on average. The difference between two contacts or terminations was 0.66 eV off, which ties with the 0.67 eV of predicting none. Compounds and interface energies are unchecked. That comparison came before terminated faces were made to keep their order, and a rerun of most of those cases was no better. The calculated gap is 5.30 eV, against a measured 5.47 (as quoted by Baumann and Nemanich, Journal of Applied Physics 83, 2072, 1998). So these values are this method's, and aren't known to be a real contact's.", "properties": {}}, "notes": ["with one cell, the barrier is that of the arrangement found, and another search could give a different one", "every interface is clean and at 0 K; the search lets the outer 3 to 4 Å of each crystal mix, which for a reactive metal can take up most or all of the contact, as that may be only 11 Å thick", "the search is short and can miss the lowest arrangement, and the barriers have no image lowering or band bending", "the k-mesh is shifted to leave out the zone's centre, so states at a band's very edge aren't sampled; a negative barrier means that the Fermi level lies in the band, and its size is rough", "VASP supplied the band edges' small steps from the k-mesh to the true extrema, and the spin–orbit shift"], "electron_barrier_eV": 4.17, "hole_barrier_eV": 1.13, "hse06_band_gap_eV": 5.3, "interface_energy_J_per_m2": 4.26, "interface_energy_with_no_reservoir_J_per_m2": 4.4, "values_are": "means over the cells", "cells_without_a_result": 0, "barrier_standard_error_eV": 0.14, "barrier_standard_error_is": "from the 0.14 eV by which such a contact's cells usually scatter", "chemical_potentials_against_the_elements_eV": {"C": 0.0, "Cr": -0.23, "Si": -0.7}, "cells": [{"contact_face": "(110)", "contact_strains_percent": [-2.6, -2.6], "area_angstrom2": 26.9, "formula": "C78Cr26Si8", "electron_barrier_eV": 4.17, "hole_barrier_eV": 1.13, "interface_energy_J_per_m2": 4.26, "k_mesh": [6, 4, 1], "largest_force_eV_per_angstrom": 0.282, "relaxation_settled": true, "thickest_mixed_layer_angstrom": 0.0, "contact_atoms": 34, "contact_atoms_over_3.6_angstrom_from_the_semiconductors": 22, "structure_from_the_learned_potential": {"lattice_angstrom": [[2.518, 3.561, 0.0], [-5.035, 3.561, 0.0], [-1.247, 1.786, 30.522]], "species": ["Cr", "Cr", "Cr", "Cr", "Si", "Si", "Cr", "Cr", "Cr", "Cr", "C", "C", "C", "C", "C", "C", "C", "C", "C", "C", "C", "C", "C", "C", "C", "C", "C", "C", "C", "C", "C", "C", "C", "C", "C", "C", "C", "C", "C", "C", "C", "C", "C", "C", "C", "C", "C", "C", "C", "C", "C", "C", "C", "C", "C", "C", "C", "C", "C", "C", "C", "C", "C", "C", "C", "C", "C", "C", "C", "C", "C", "C", "C", "C", "C", "C", "C", "C", "C", "C", "C", "C", "C", "C", "C", "C", "C", "C", "Cr", "Cr", "Cr", "Cr", "Si", "Si", "Cr", "Cr", "Cr", "Cr", "Cr", "Cr", "Si", "Si", "Cr", "Cr", "Cr", "Cr", "Cr", "Cr", "Si", "Si", "Cr", "Cr"], "cartesian_positions_angstrom": [[-0.036, 2.935, -11.434], [-1.293, 1.156, -11.421], [-2.538, 3.374, -10.656], [-2.579, 6.061, -10.627], [0.548, 1.205, -9.859], [-0.604, 4.665, -9.85], [-1.251, 2.48, -8.834], [1.201, 3.404, -8.644], [-3.858, 2.914, -8.528], [-2.569, 4.634, -8.376], [-0.0, 2.617, -6.963], [-1.268, 1.764, -6.94], [-2.527, 2.654, -6.935], [-3.766, 5.354, -6.871], [-2.536, 6.226, -6.846], [-1.296, 5.372, -6.848], [-0.011, 3.55, -5.699], [1.241, 4.44, -5.691], [-1.259, 4.434, -5.666], [-2.516, 3.564, -5.67], [-0.016, 0.023, -5.65], [-3.781, 4.443, -5.641], [-0.009, 2.667, -4.42], [-1.267, 1.779, -4.411], [-2.521, 6.236, -4.392], [-2.516, 2.672, -4.41], [1.256, 1.786, -4.398], [-1.257, 5.342, -4.403], [-2.518, 3.561, -3.147], [-1.259, 4.451, -3.147], [-2.518, 7.121, -3.147], [-3.777, 4.451, -3.147], [0.0, 3.561, -3.147], [-1.259, 0.89, -3.147], [-1.259, 5.341, -1.888], [-2.518, 2.67, -1.888], [-3.777, 5.341, -1.888], [-2.518, 6.231, -1.888], [-1.259, 1.78, -1.888], [0.0, 2.67, -1.888], [-2.518, 3.561, -0.629], [-1.259, 4.451, -0.629], [-2.518, 7.121, -0.629], [-3.777, 4.451, -0.629], [0.0, 3.561, -0.629], [1.259, 4.451, -0.629], [-1.259, 5.341, 0.629], [-2.518, 2.67, 0.629], [-3.777, 5.341, 0.629], [-2.518, 6.231, 0.629], [-1.259, 1.78, 0.629], [0.0, 2.67, 0.629], [-2.518, 3.561, 1.888], [-1.259, 4.451, 1.888], [-2.518, 7.121, 1.888], [-3.777, 4.451, 1.888], [0.0, 3.561, 1.888], [1.259, 4.451, 1.888], [-1.259, 5.341, 3.147], [-2.518, 2.67, 3.147], [-3.777, 5.341, 3.147], [-2.518, 6.231, 3.147], [-1.259, 1.78, 3.147], [0.0, 2.67, 3.147], [-0.001, 3.561, 4.398], [-0.008, -0.002, 4.405], [1.254, 4.452, 4.392], [-3.783, 4.446, 4.402], [-1.262, 4.447, 4.408], [-2.522, 3.562, 4.406], [-0.004, 2.674, 5.648], [-1.26, 1.776, 5.651], [-3.775, 5.336, 5.656], [-2.519, 6.231, 5.668], [-1.265, 5.343, 5.67], [-2.52, 2.672, 5.674], [-0.008, 3.586, 6.902], [1.262, 4.445, 6.904], [-3.776, 4.433, 6.923], [-5.033, 3.562, 6.927], [-1.267, 4.439, 6.944], [-2.523, 3.555, 6.96], [-0.009, 2.67, 8.098], [1.225, 1.816, 8.099], [-1.238, 1.799, 8.127], [-2.516, 6.203, 8.188], [-1.251, 5.321, 8.197], [-2.507, 2.617, 8.223], [-0.039, 1.075, 9.629], [1.184, 2.919, 9.779], [-1.308, 3.419, 9.9], [-1.24, 6.043, 10.092], [-3.113, 4.673, 11.105], [0.562, 4.774, 11.113], [-0.053, 2.511, 11.881], [-2.527, 6.941, 11.913], [-1.283, 4.723, 12.677], [-2.542, 2.943, 12.69], [-3.81, 5.174, 13.47], [1.23, 4.274, 13.482], [-0.66, 2.945, 14.289], [-1.912, 6.502, 14.293], [-2.544, 4.278, 15.087], [-0.032, 5.17, 15.09], [-0.028, 1.163, 15.888], [1.229, 2.942, 15.892], [-1.292, 3.391, 16.689], [-1.283, 6.056, 16.691], [-3.17, 4.72, 17.485], [0.6, 4.725, 17.489], [-0.029, 2.493, 18.297], [-2.55, 6.952, 18.309]]}, "structure_relaxed_in_r2scan": {"lattice_angstrom": [[2.518, 3.561, 0.0], [-5.035, 3.561, 0.0], [-1.255, 1.802, 30.638]], "species": ["Cr", "Cr", "Cr", "Cr", "Si", "Si", "Cr", "Cr", "Cr", "Cr", "C", "C", "C", "C", "C", "C", "C", "C", "C", "C", "C", "C", "C", "C", "C", "C", "C", "C", "C", "C", "C", "C", "C", "C", "C", "C", "C", "C", "C", "C", "C", "C", "C", "C", "C", "C", "C", "C", "C", "C", "C", "C", "C", "C", "C", "C", "C", "C", "C", "C", "C", "C", "C", "C", "C", "C", "C", "C", "C", "C", "C", "C", "C", "C", "C", "C", "C", "C", "C", "C", "C", "C", "C", "C", "C", "C", "C", "C", "Cr", "Cr", "Cr", "Cr", "Si", "Si", "Cr", "Cr", "Cr", "Cr", "Cr", "Cr", "Si", "Si", "Cr", "Cr", "Cr", "Cr", "Cr", "Cr", "Si", "Si", "Cr", "Cr"], "cartesian_positions_angstrom": [[-0.046, 2.827, -11.491], [-1.296, 1.04, -11.458], [-2.549, 3.26, -10.682], [-2.589, 5.966, -10.649], [0.535, 1.113, -9.854], [-0.58, 4.544, -9.868], [-1.233, 2.411, -8.81], [1.227, 3.241, -8.621], [-3.896, 2.764, -8.564], [-2.563, 4.478, -8.424], [0.014, 2.603, -6.946], [-1.248, 1.762, -6.921], [-2.519, 2.654, -6.939], [-3.739, 5.353, -6.876], [-2.538, 6.245, -6.817], [-1.31, 5.38, -6.844], [-0.002, 3.556, -5.702], [1.25, 4.446, -5.677], [-1.262, 4.432, -5.672], [-2.516, 3.56, -5.672], [-0.005, 0.042, -5.651], [-3.77, 4.444, -5.653], [-0.003, 2.667, -4.417], [-1.269, 1.786, -4.408], [-2.524, 6.24, -4.4], [-2.52, 2.667, -4.408], [1.261, 1.782, -4.402], [-1.262, 5.344, -4.401], [-2.518, 3.561, -3.147], [-1.259, 4.451, -3.147], [-2.518, 7.121, -3.147], [-3.777, 4.451, -3.147], [0.0, 3.561, -3.147], [-1.259, 0.89, -3.147], [-1.259, 5.341, -1.888], [-2.518, 2.67, -1.888], [-3.777, 5.341, -1.888], [-2.518, 6.231, -1.888], [-1.259, 1.78, -1.888], [0.0, 2.67, -1.888], [-2.518, 3.561, -0.629], [-1.259, 4.451, -0.629], [-2.518, 7.121, -0.629], [-3.777, 4.451, -0.629], [0.0, 3.561, -0.629], [1.259, 4.451, -0.629], [-1.259, 5.341, 0.629], [-2.518, 2.67, 0.629], [-3.777, 5.341, 0.629], [-2.518, 6.231, 0.629], [-1.259, 1.78, 0.629], [0.0, 2.67, 0.629], [-2.518, 3.561, 1.888], [-1.259, 4.451, 1.888], [-2.518, 7.121, 1.888], [-3.777, 4.451, 1.888], [0.0, 3.561, 1.888], [1.259, 4.451, 1.888], [-1.259, 5.341, 3.147], [-2.518, 2.67, 3.147], [-3.777, 5.341, 3.147], [-2.518, 6.231, 3.147], [-1.259, 1.78, 3.147], [0.0, 2.67, 3.147], [0.002, 3.561, 4.401], [-0.001, 0.0, 4.406], [1.26, 4.453, 4.402], [-3.776, 4.447, 4.405], [-1.26, 4.447, 4.408], [-2.518, 3.558, 4.413], [0.004, 2.678, 5.656], [-1.255, 1.792, 5.654], [-3.77, 5.343, 5.657], [-2.513, 6.231, 5.671], [-1.267, 5.342, 5.668], [-2.524, 2.669, 5.682], [0.002, 3.608, 6.903], [1.27, 4.454, 6.907], [-3.773, 4.437, 6.932], [-5.03, 3.569, 6.93], [-1.262, 4.449, 6.941], [-2.514, 3.56, 6.964], [-0.018, 2.691, 8.073], [1.21, 1.827, 8.103], [-1.219, 1.799, 8.132], [-2.517, 6.223, 8.196], [-1.247, 5.329, 8.183], [-2.501, 2.608, 8.207], [-0.041, 0.93, 9.68], [1.139, 2.782, 9.82], [-1.288, 3.264, 9.878], [-1.23, 5.989, 10.069], [-3.095, 4.564, 11.125], [0.54, 4.693, 11.112], [-0.067, 2.425, 11.906], [-2.545, 6.84, 11.939], [-1.293, 4.62, 12.715], [-2.56, 2.847, 12.748], [-3.833, 5.078, 13.516], [1.22, 4.175, 13.522], [-0.67, 2.846, 14.329], [-1.933, 6.4, 14.331], [-2.565, 4.179, 15.145], [-0.038, 5.07, 15.146], [-0.04, 1.062, 15.942], [1.219, 2.842, 15.952], [-1.296, 3.29, 16.748], [-1.306, 5.96, 16.75], [-3.192, 4.62, 17.564], [0.589, 4.627, 17.566], [-0.039, 2.396, 18.373], [-2.575, 6.86, 18.379]]}}], "notes_on_the_results": {"notes": ["the search could add or remove atoms at the chemical potentials given, as if from a reservoir, and the interface energy includes what that gained; had the two crystals been their only source, with pure elements left over, the same cells would give 4.40 J/m², or less if those elements reacted in turn"]}, "run_times": ["structure search with the learned potential PET-MAD (112 atoms): 656 s on 16 vCPUs (Intel Xeon).", "r²SCAN relaxation in our DFT code (112 atoms): 267 s on 16 vCPUs (AMD EPYC).", "r²SCAN single point in our DFT code (112 atoms): 195 s on 16 vCPUs (AMD EPYC)."]}